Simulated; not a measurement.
{"material": "amorphous SiO₂/largely crystalline HfO₂ with an oxide layer of 75% Dy and 25% Ta", "family": "dipole layers between amorphous silica and largely crystalline hafnia", "design": {"dopant": "Dy", "codopant": "Ta", "share": 25}, "added_cations_1e14_per_cm2": {"Dy": 5.44, "Ta": 1.81}, "method": "Learned potentials made this structure. NEP89 quenched the two films, and PET-MAD relaxed them, and then, with every mass set to 25 u, melted the middle of the stack at 5000 K, held it at 3200 K for 4.5 ps, cooled it to 1400 K in 9 ps and then to 100 K, and relaxed it. r²SCAN in our DFT code at 500 eV (PAW, Γ point, dipole correction) then relaxed it for up to 12 steps, towards 0.12 eV/Å. Atoms tagged 0 stayed where the potentials put them, and those tagged 2 moved as one body. The undoped stacks' and crystalline oxides' values were calculated beforehand in our DFT code, with the same PAW files. A threshold shift is the vacuum step of a blank, which is the same stack with a layer of HfO₂, less this stack's. The learned potential is poor for open 4f shells, so it melted Y in place of Dy, and only the DFT relaxation tells the two apart. There Dy is trivalent, with its 4f electrons held in the core, so their levels are left out of the gap.", "check_against_measurements": "This method missed its check: for six elements, differences between mean shifts were 0.32 V off, where 0.25 was allowed and predicting no change gives 0.44. That supports a large change's direction, and not its size. The other quantities are unchecked. Measured with Dy alone, in other stacks: about −0.25 V from a 1 nm cap, of which an unknown share reached the interface (Van Elshocht et al., Journal of Vacuum Science and Technology B 27, 209, 2009).", "limits": "There is no silicon channel, gate metal or fixed charge, and the layer was put at the interface by hand. The potentials have no explicit long-range electrostatics. PET-MAD's energies favour large dipoles more than r²SCAN's do, so it probably exaggerates differences between layers. The slab's free faces can set its gap. The melt's height is fixed by an assumed volume for each oxide, which the added thickness mostly repeats.", "note": "This is one small glass. Its step scatters from glass to glass by 0.6 to 1.2 V, depending on the layer, so only the mean of many is a prediction. A state's shares are as our DFT code divides it among the atoms, and another division would give other shares.", "caution": "Some of these results are doubtful; see the notes after them.", "zero_of_the_shifts": "The blank only adds HfO₂ to HfO₂, which should shift nothing, yet its vacuum step lies 0.26 ± 0.05 V from that of the stack with no layer, for an unknown cause. So the zero of these shifts is unsure by about that much, and those from the blank were mostly more negative than the measured ones.", "threshold_shift_of_all_cells_V": {"mean": -0.302, "standard_error": 0.072, "cells": 127, "mean_from_the_stack_with_no_layer": -0.039}, "r2SCAN": {"vacuum_step_hafnia_less_silica_eV": -1.617, "slab_gap_eV": 4.059, "highest_filled_state_shares": {"Si": 0.03, "O": 0.95, "Hf": 0.0, "Dy": 0.01, "Ta": 0.0}, "lowest_empty_state_shares": {"Si": 0.0, "O": 0.34, "Hf": 0.17, "Dy": 0.01, "Ta": 0.48}, "threshold_shift_V": 0.655, "largest_force_left_eV_per_angstrom": 0.071, "dopants": {"Dy": {"effective_coordination_number": 5.15, "oxygen_bond_angstrom": 2.247, "share_of_its_oxygens_on_Si": 0.48, "share_of_its_oxygens_on_Hf": 0.59}, "Ta": {"effective_coordination_number": 4.34, "oxygen_bond_angstrom": 1.89, "share_of_its_oxygens_on_Si": 0.0, "share_of_its_oxygens_on_Hf": 0.78}}, "Si_O_Si_bridges": 40, "oxygens_on_one_Si": 15, "O_O_bonds": 0}, "structure_from_the_learned_potentials": {"cell_angstrom": [10.5, 10.5, 29.0], "elements": "Si O Si O O Si Si O Si O O O O Si O Si O O O O Si O Si O O Si Si Si O O O O Si O O Si O O O Si O O O Si O Si O O O O O O O Si Si O O O O O O O Si Si Si O Si O O Si O O Hf Hf Hf Hf Hf O O O Hf Hf O Hf Hf O O O O O O Hf O O O O O O Hf Hf O Hf O O O O O O Hf O O O Hf O Hf O Hf Hf O O O O O Hf O Hf O O O O O Hf Hf O Hf Hf O O O O O O O O O Dy O Dy O O O O Ta O O O O O O Dy Dy Ta Dy O Dy O", "tags": "1111001010010000000001011110000101010010101000101011001100011111111100112221222221112211211212121111121211121212221211212212121212211221211121221111111111111111111111", "positions_angstrom": [[7.858, 5.114, 8.789], [5.14, 4.837, 13.829], [1.344, 2.014, 10.887], [10.474, 2.165, 11.654], [0.617, 8.298, 5.591], [5.634, 7.336, 8.271], [1.397, 4.838, 11.451], [6.863, 6.361, 8.721], [8.572, 10.223, 11.272], [8.092, 10.269, 7.667], [0.619, 5.64, 5.726], [5.021, 7.938, 9.6], [3.835, 1.949, 5.1], [0.667, 4.243, 6.556], [4.625, 6.351, 7.445], [8.202, 0.136, 6.072], [4.425, 3.103, 7.342], [7.179, 9.641, 5.26], [0.771, 4.534, 8.155], [8.822, 2.155, 8.301], [4.677, 1.736, 8.18], [9.351, 5.987, 8.795], [8.435, 2.931, 6.934], [1.582, 8.88, 9.948], [2.366, 5.199, 12.644], [9.951, 6.414, 12.702], [4.153, 1.529, 11.289], [1.352, 7.004, 6.186], [7.817, 1.752, 5.949], [5.42, 7.312, 5.099], [9.778, 3.491, 6.234], [9.772, 9.832, 10.209], [3.579, 0.453, 5.743], [1.024, 9.704, 18.157], [2.006, 3.444, 6.124], [1.605, 7.758, 11.093], [9.753, 10.49, 5.592], [1.272, 7.04, 7.82], [0.23, 7.646, 11.951], [5.799, 8.831, 5.665], [4.957, 0.192, 11.556], [2.869, 7.014, 5.638], [2.579, 1.393, 11.733], [7.788, 0.97, 8.715], [6.238, 1.427, 8.504], [0.658, 9.84, 6.088], [6.752, 1.257, 16.597], [2.009, 0.063, 5.534], [7.858, 4.214, 10.102], [0.725, 9.852, 7.697], [7.814, 0.845, 10.32], [7.607, 8.93, 11.599], [3.978, 0.544, 7.321], [3.627, 3.347, 5.946], [7.563, 8.03, 13.035], [1.173, 1.061, 9.563], [5.976, 8.555, 7.258], [4.214, 4.76, 5.347], [7.401, 4.099, 7.457], [8.361, 6.644, 12.642], [1.914, 5.097, 15.572], [4.077, 1.918, 9.687], [5.746, 2.544, 16.477], [0.465, 5.982, 8.754], [5.528, 3.258, 13.549], [10.304, 4.992, 11.9], [0.649, 10.056, 9.318], [3.979, 9.766, 17.219], [4.566, 9.791, 5.182], [4.319, 6.324, 5.842], [1.754, 3.584, 10.538], [1.355, 6.17, 10.237], [6.834, 4.381, 22.369], [9.421, 2.627, 23.468], [4.171, 9.63, 23.461], [10.388, 2.36, 16.421], [9.423, 9.627, 23.465], [8.274, 0.881, 23.893], [5.424, 6.128, 21.885], [2.703, 6.13, 22.08], [1.587, 4.38, 22.372], [7.705, 4.437, 18.432], [4.134, 7.865, 19.59], [0.13, 2.608, 19.73], [9.42, 6.126, 23.467], [5.465, 4.383, 23.844], [8.604, 6.212, 17.088], [6.779, 2.644, 18.689], [0.214, 7.882, 23.834], [6.566, 9.617, 18.383], [1.329, 2.76, 17.924], [1.587, 7.881, 22.364], [8.972, 9.584, 17.745], [8.273, 4.38, 23.896], [6.71, 3.91, 16.551], [0.214, 4.376, 23.842], [9.356, 4.559, 19.519], [1.355, 1.011, 20.144], [0.256, 6.101, 19.754], [5.17, 6.203, 19.861], [1.284, 0.735, 16.156], [6.836, 7.875, 22.366], [4.111, 4.481, 19.452], [2.7, 2.632, 22.084], [4.368, 5.542, 16.219], [8.157, 8.9, 14.228], [3.61, 7.749, 14.853], [0.176, 2.622, 21.886], [5.139, 2.677, 19.782], [7.955, 6.126, 22.074], [6.651, 7.84, 20.195], [5.421, 2.638, 21.885], [6.837, 0.88, 22.366], [2.7, 9.631, 22.073], [10.399, 9.442, 19.793], [5.463, 0.882, 23.833], [0.014, 5.97, 16.118], [5.148, 9.582, 19.793], [8.274, 7.873, 23.893], [1.286, 4.319, 20.267], [7.95, 2.632, 22.079], [3.024, 7.884, 23.891], [0.291, 8.108, 15.957], [4.171, 2.632, 23.47], [1.218, 7.876, 20.302], [1.585, 0.88, 22.366], [5.106, 2.497, 14.957], [3.024, 0.879, 23.892], [9.304, 7.679, 19.464], [0.173, 9.631, 21.88], [5.464, 7.881, 23.837], [3.321, 5.814, 14.402], [7.63, 7.84, 18.25], [3.023, 4.384, 23.901], [4.172, 6.131, 23.47], [7.738, 0.826, 18.558], [5.423, 9.626, 21.878], [6.577, 0.807, 20.281], [8.652, 0.613, 12.599], [6.593, 4.478, 20.259], [0.18, 6.126, 21.887], [5.428, 10.11, 14.62], [0.214, 0.875, 23.84], [7.947, 9.628, 22.084], [6.308, 7.918, 16.409], [6.399, 5.845, 15.58], [4.754, 2.751, 12.218], [2.878, 4.555, 17.537], [4.421, 2.584, 17.51], [2.937, 7.774, 11.909], [1.073, 5.918, 17.94], [6.04, 7.564, 13.265], [4.793, 8.894, 15.791], [9.223, 2.395, 18.027], [4.123, 0.882, 19.675], [10.39, 6.294, 14.197], [7.118, 2.924, 13.394], [9.352, 0.739, 15.688], [9.872, 4.076, 15.782], [4.925, 8.585, 11.578], [8.499, 2.869, 11.644], [10.494, 9.792, 16.512], [2.62, 0.809, 18.047], [9.307, 0.708, 19.872], [7.471, 0.496, 14.472], [6.451, 6.089, 18.286]]}, "structure_after_r2SCAN": {"cell_angstrom": [10.5, 10.5, 29.0], "elements": "Si O Si O O Si Si O Si O O O O Si O Si O O O O Si O Si O O Si Si Si O O O O Si O O Si O O O Si O O O Si O Si O O O O O O O Si Si O O O O O O O Si Si Si O Si O O Si O O Hf Hf Hf Hf Hf O O O Hf Hf O Hf Hf O O O O O O Hf O O O O O O Hf Hf O Hf O O O O O O Hf O O O Hf O Hf O Hf Hf O O O O O Hf O Hf O O O O O Hf Hf O Hf Hf O O O O O O O O O Dy O Dy O O O O Ta O O O O O O Dy Dy Ta Dy O Dy O", "tags": "1111001010010000000001011110000101010010101000101011001100011111111100112221222221112211211212121111121211121212221211212212121212211221211121221111111111111111111111", "positions_angstrom": [[7.857, 5.113, 8.786], [5.243, 4.707, 13.675], [1.391, 1.958, 10.915], [10.592, 2.191, 11.781], [0.617, 8.298, 5.591], [5.634, 7.336, 8.271], [1.461, 4.751, 11.311], [6.863, 6.361, 8.721], [8.6, 10.103, 11.192], [8.092, 10.269, 7.667], [0.619, 5.64, 5.726], [5.019, 7.922, 9.609], [3.835, 1.949, 5.1], [0.667, 4.243, 6.556], [4.625, 6.351, 7.445], [8.202, 0.136, 6.072], [4.425, 3.103, 7.342], [7.179, 9.641, 5.26], [0.771, 4.534, 8.155], [8.822, 2.155, 8.301], [4.677, 1.736, 8.18], [9.351, 5.994, 8.794], [8.435, 2.931, 6.934], [1.647, 8.86, 9.925], [2.431, 5.072, 12.509], [9.996, 6.316, 12.515], [4.178, 1.436, 11.226], [1.352, 7.004, 6.186], [7.817, 1.752, 5.949], [5.42, 7.312, 5.099], [9.778, 3.491, 6.234], [9.764, 9.695, 10.119], [3.579, 0.453, 5.743], [1.12, 9.507, 17.865], [2.006, 3.444, 6.124], [1.653, 7.694, 11.022], [9.753, 10.49, 5.592], [1.272, 7.04, 7.82], [0.237, 7.591, 11.813], [5.799, 8.831, 5.665], [5.012, 0.117, 11.481], [2.869, 7.014, 5.638], [2.627, 1.311, 11.736], [7.788, 0.97, 8.715], [6.238, 1.427, 8.504], [0.658, 9.84, 6.088], [6.795, 1.068, 16.356], [2.009, 0.063, 5.534], [7.88, 4.194, 10.087], [0.725, 9.852, 7.697], [7.854, 0.785, 10.302], [7.605, 8.838, 11.544], [3.978, 0.544, 7.321], [3.627, 3.347, 5.946], [7.612, 7.898, 12.953], [1.118, 1.008, 9.617], [5.976, 8.555, 7.258], [4.214, 4.76, 5.347], [7.401, 4.099, 7.457], [8.406, 6.526, 12.536], [1.99, 4.858, 15.356], [4.033, 1.854, 9.654], [5.802, 2.362, 16.25], [0.459, 5.981, 8.733], [5.599, 3.13, 13.39], [10.351, 4.926, 11.681], [0.665, 9.998, 9.306], [4.125, 9.572, 17.078], [4.566, 9.791, 5.182], [4.319, 6.324, 5.842], [1.816, 3.482, 10.425], [1.438, 6.126, 10.163], [6.918, 4.176, 22.064], [9.506, 2.423, 23.163], [4.255, 9.425, 23.156], [10.503, 2.174, 16.121], [9.508, 9.422, 23.16], [8.359, 0.676, 23.588], [5.509, 5.924, 21.58], [2.787, 5.925, 21.775], [1.672, 4.176, 22.067], [7.806, 4.232, 18.153], [4.236, 7.653, 19.304], [0.223, 2.419, 19.427], [9.505, 5.922, 23.162], [5.549, 4.178, 23.539], [8.672, 5.997, 16.781], [6.896, 2.444, 18.438], [0.299, 7.678, 23.529], [6.698, 9.424, 18.11], [1.427, 2.566, 17.628], [1.672, 7.676, 22.059], [9.1, 9.376, 17.516], [8.357, 4.176, 23.591], [6.776, 3.706, 16.304], [0.298, 4.171, 23.537], [9.463, 4.35, 19.228], [1.455, 0.815, 19.831], [0.338, 5.907, 19.472], [5.27, 5.993, 19.559], [1.376, 0.512, 15.867], [6.921, 7.671, 22.061], [4.211, 4.275, 19.21], [2.785, 2.428, 21.779], [4.432, 5.367, 16.052], [8.237, 8.761, 14.136], [3.632, 7.594, 14.7], [0.26, 2.418, 21.581], [5.232, 2.459, 19.492], [8.039, 5.922, 21.769], [6.748, 7.626, 19.897], [5.506, 2.434, 21.58], [6.922, 0.676, 22.061], [2.784, 9.426, 21.768], [10.486, 9.237, 19.483], [5.548, 0.677, 23.528], [0.097, 5.752, 15.871], [5.228, 9.386, 19.469], [8.359, 7.668, 23.588], [1.394, 4.117, 19.956], [8.034, 2.427, 21.774], [3.108, 7.679, 23.586], [0.373, 7.89, 15.715], [4.255, 2.427, 23.165], [1.304, 7.684, 19.997], [1.669, 0.675, 22.061], [5.121, 2.331, 14.752], [3.108, 0.674, 23.587], [9.398, 7.453, 19.177], [0.257, 9.427, 21.575], [5.549, 7.676, 23.532], [3.4, 5.651, 14.246], [7.723, 7.641, 17.986], [3.108, 4.179, 23.596], [4.257, 5.926, 23.165], [7.852, 0.633, 18.279], [5.508, 9.421, 21.572], [6.663, 0.602, 19.983], [8.784, 0.483, 12.5], [6.704, 4.297, 19.964], [0.264, 5.921, 21.582], [5.464, 9.932, 14.396], [0.299, 0.671, 23.535], [8.031, 9.423, 21.779], [6.365, 7.745, 16.19], [6.483, 5.68, 15.396], [4.818, 2.685, 12.062], [2.93, 4.354, 17.337], [4.503, 2.388, 17.297], [2.956, 7.681, 11.883], [1.161, 5.729, 17.672], [6.103, 7.409, 13.223], [4.861, 8.716, 15.59], [9.339, 2.205, 17.739], [4.206, 0.679, 19.416], [10.525, 6.114, 13.967], [7.18, 2.754, 13.26], [9.402, 0.563, 15.479], [9.915, 3.874, 15.505], [4.932, 8.516, 11.597], [8.584, 2.799, 11.558], [10.576, 9.588, 16.226], [2.686, 0.612, 17.794], [9.407, 0.519, 19.6], [7.513, 0.355, 14.288], [6.55, 5.881, 17.982]]}, "notes_on_the_results": {"known_limit": "Where our DFT code holds a lanthanide's 4f shell in the core, it uses pslibrary's PAW files with an added f projector. That projector was set by agreement with VASP, so a repeat in VASP isn't wholly independent. "}, "run_times": ["melt and quench of 2 cells with the learned potential PET-MAD, 64 runs (166 atoms): 2,088 to 6,981 s each on 4 vCPUs (AMD EPYC, Intel Xeon).", "r²SCAN relaxation in our DFT code, 127 runs (166 atoms): 126 to 1,321 s each on 16 vCPUs (AMD EPYC, Intel Xeon).", "HSE06 single point in our DFT code, 4 runs (166 atoms): 553 to 970 s each on 16 vCPUs (AMD EPYC, Intel Xeon)."]}